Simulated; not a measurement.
{"formula": "PuPd2Si2", "space_group": "I4/mmm", "property": "plasma frequency and Fermi velocity", "method": {"name": "r²SCAN", "program": "The DFT code and BoltzTraP2 26.3.1", "known_error": "In our tests on 28 metals, its plasma frequencies missed the measured ones by 13% in the median and were mostly too high, most of all in the magnets Fe and FeSn, at 1.7 and 2.6 times the measured."}, "notes": ["BoltzTraP2 interpolated the bands from 2678 irreducible k-points. The sums over the Fermi surface are at 300 K, without spin–orbit coupling, averaged over magnetic domains. The plasma frequency is Drude's, unscreened. All electrons are taken to have one mean free path λ, which isn't calculated. Correlations that make electrons heavier are left out.", "In reality an actinide's 5f bands are much changed by spin–orbit coupling and by correlation, which are left out, so these figures are only a rough guide wherever those bands reach the Fermi level.", "These are the figures of the magnetic order that is given, and can change much with that order.", "The remaining notes are on the crystal's structure and ground state.", "A partly filled 5f shell has several states in r²SCAN, and a calculation can end in one that is up to 0.1 eV per atom above the lowest, with another gap and another ranking of the magnetic orders. In our tests, r²SCAN's volumes for metals with moments on plutonium ran from 6% too small to 10% too large.", "The ground state's moments on plutonium are the spins alone, without the orbital moments that spin–orbit coupling brings. The real moments on plutonium, and their order, may be quite different, and in many such metals they vanish.", "DFT can miss strong correlation in the 5f bands of plutonium, so the real states at the Fermi level may be quite different.", "r²SCAN can give a metal moments that are too large, or that the real one lacks, and can choose the wrong order."], "caution": "The crystal's structure or ground state is in some doubt; see the notes after the results.", "values": {"plasma_frequency_eV": 3.16, "rms_fermi_velocity_1e5_m_per_s": 2.81, "resistivity_times_mean_free_path_1e-16_ohm_m2": 15.2, "lowest_plasma_frequency_eV": 2.96, "highest_plasma_frequency_eV": 3.25, "resistivity_times_mean_free_path_along_best_axis_1e-16_ohm_m2": 15.1, "resistivity_times_mean_free_path_along_worst_axis_1e-16_ohm_m2": 15.5}, "structure": {"cell": {"a": 4.138, "c": 10.077}, "sites": [["Pu", "2a", 0, 0, 0], ["Pd", "4d", 0, 0.5, 0.25], ["Si", "4e", 0, 0, 0.3843]], "relaxed_in": "r²SCAN", "starting_structure": "a calculated one from the Materials Project"}, "ground_state": {"method": "r²SCAN", "program": "dft", "energy_above_hull_meV_per_atom": 0, "magnetic_order": "antiferromagnetic"}, "notes_on_the_results": {"notes": ["The plasma frequency is 3.25 eV in the ab plane and 2.96 along c, with a root mean square of 3.16.", "The resistivity times λ is 15.1 × 10⁻¹⁶ Ω m² in the ab plane and 15.5 along c, with a harmonic mean of 15.2.", "The remaining notes are on the crystal's structure and ground state.", "In its magnetic order, a distortion strains the crystal by up to 0.3% and shifts atoms by up to 0.03 Å, which is averaged out in the structure that is given.", "Spin–orbit coupling takes the ground state's density of states at the Fermi level from 0.85 to 0.67 per eV per atom. So large a change may come from a sharp peak, and is then unreliable."]}, "run_times": {"this_property": ["r²SCAN single point with band energies, 12 runs (10 atoms, 480 k-points, spin-polarised): from 57 s (bands at 427 k-points) to 1.7 min (bands at 320 k-points) on 16 vCPUs, summing to 15 min.", "BoltzTraP2, band interpolation and Boltzmann transport, 4 runs (10 atoms, 18 bands): from 5 s (134 irreducible k-points) to 36 s (2,678 irreducible k-points) on 4 vCPUs (Intel Xeon), summing to 56 s.", "Together these used 4.2 vCPU-hours."]}}